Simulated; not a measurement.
{"formula": "La3Fe4CmO12", "space_group": "Pm", "property": "relaxed structure and formation energy", "method": {"name": "r²SCAN+U (U = 2.5 eV on Fe)", "program": "dft", "known_error": "On oxides and halides with a U in our tests, it missed measured formation enthalpies by 0.03 eV per atom and volumes by 1% on average."}, "notes": ["DFT took every step of the relaxation. No distortion of lower symmetry was looked for, except any that an order of spins or orbitals brings, so the crystal may be unstable against one.", "The values with spin–orbit coupling rest on a further run, with no atom moved and the spins started along c. All the others leave it out. With Pa to Cm we haven't tested the coupling's effect on the formation energy against measurement, and it can differ much between functionals and between programs.", "The hull is built from a list of measured and predicted phases of these elements, in the same method. Most of those were relaxed by a learned potential and then loosely by DFT, which in a few left the potential's cell as it was.", "The energies of the metals with a U, and of O₂, F₂ and Cl₂, each have a shift that is fitted to measured formation enthalpies.", "The density takes Cm's mass number as 247.", "A label such as La1 counts that element's sites, in the structure's order.", "Our list of phases has no other structure of this formula, so none was compared.", "Nearly all the compounds of Cm from which the hull is built are copies of like elements' compounds, so a missing competing phase is likelier than usual.", "Curium has no stable isotope, so this crystal is radioactive.", "In our tests on oxides, the gap in r²SCAN with a U missed measured ones by 0.5 eV on average, and was about as often too wide as too narrow.", "With spin–orbit coupling a gap in r²SCAN+U is usually too narrow, so it needn't be nearer the real one than the gap without.", "r²SCAN+U can choose the wrong magnetic order, or give one to a crystal that really has none."], "caution": "Some of these results are doubtful; see the notes after them.", "values": {"formation_energy_eV_per_atom": -2.812, "energy_above_hull_meV_per_atom": 3, "band_gap_eV": 2.64, "gap_is_direct": false, "least_direct_gap_eV": 2.65, "density_g_per_cm3": 7.38, "volume_Å3_per_atom": 12.14, "magnetic_order": "ferrimagnetic", "kind_of_order_is_decided_in_this_method": false, "net_moment_μB_per_formula_unit": 7.0, "formation_energy_with_spin_orbit_eV_per_atom": -2.808, "band_gap_with_spin_orbit_eV": 2.38, "dimensions_of_bonding": 3, "is_polar": true, "nearest_neighbours_Å": {"Fe–O": 2.0, "Cm–O": 2.35, "La–O": 2.4}, "neighbours": {"La1 and La3": "10 O (8 at 2.40 to 2.80 and 2 at 3.14 to 3.17 Å) [2 more O at 3.33 to 3.34 Å]", "La2": "10 O at 2.40 to 3.16 Å [2 more O at 3.41 Å]", "Fe1 and Fe2": "6 O at 2.00 to 2.03 Å [FeO₆ octahedron]", "Cm": "8 O at 2.35 to 2.76 Å [2 more O at 3.23 to 3.26 Å]", "O1 and O2": "2 Fe at 2.02 to 2.03 Å (155° apart) and 4 La (2 at 2.40 to 2.55 and 2 at 3.13 to 3.16 Å)", "O3": "2 Fe at 2.00 Å (154° apart), 1 La at 2.40 Å and 1 Cm at 2.43 Å", "O4": "2 Fe at 2.01 Å (150° apart), 1 Cm at 2.35 Å and 2 La at 2.55 and 3.16 Å", "O5": "2 Fe at 2.01 and 2.03 Å (155° apart), 2 La at 2.43 and 2.64 Å and 1 Cm at 2.76 Å", "O6": "2 Fe at 2.00 and 2.01 Å (153° apart) and 3 La (1 at 2.42, 1 at 2.68 and 1 at 2.75 Å)", "O7": "2 Fe at 2.02 Å (156° apart), 2 La at 2.44 and 2.80 Å and 1 Cm at 2.58 Å", "O8": "2 Fe at 2.03 Å (152° apart), 1 Cm at 2.40 Å and 2 La at 2.64 and 2.80 Å"}, "shortest_distances_of_other_pairs_Å": {"Fe–Cm": 3.2, "La–Fe": 3.24, "La–Cm": 3.82, "La–La": 3.85, "Fe–Fe": 3.89}, "lowest_mixture_of_other_formulas": [{"formula": "LaFeO3", "space_group": "Pnma", "share_of_atoms": 0.75, "formation_energy_eV_per_atom": -2.848, "structure_is_from": "the Materials Project"}, {"formula": "FeCmO3", "space_group": "Pnma", "share_of_atoms": 0.25, "formation_energy_eV_per_atom": -2.718, "structure_is_by_analogy": true}], "energy_above_that_mixture_meV_per_atom": 3}, "structure": {"cell": {"a": 5.525, "b": 7.847, "c": 5.599, "beta": 90.15}, "sites": [["La", "1a", 0, 0, 0], ["La", "1a", 0.4838, 0, 0.4963], ["La", "1b", 0.5005, 0.5, 0.5723], ["Fe", "2c", 0.4914, 0.252, 0.0339], ["Fe", "2c", 0.9937, 0.2514, 0.5367], ["Cm", "1b", 0.9804, 0.5, 0.0827], ["O", "1a", 0.5691, 0, 0.0494], ["O", "1a", 0.915, 0, 0.554], ["O", "1b", 0.0704, 0.5, 0.5075], ["O", "1b", 0.4001, 0.5, 0.0167], ["O", "2c", 0.2064, 0.2087, 0.2474], ["O", "2c", 0.283, 0.2091, 0.7444], ["O", "2c", 0.7088, 0.2936, 0.3189], ["O", "2c", 0.7841, 0.2977, 0.8262]], "relaxed_in": "r²SCAN+U (U = 2.5 eV on Fe)", "before_relaxation": {"source": "a guess, made by putting other elements into another crystal's structure, with its cell estimated from like compounds, by learned potentials and a fit to DFT's volumes", "space_group": "Pm", "cell": {"a": 5.521, "b": 7.866, "c": 5.632, "beta": 90.13}, "sites": [["La", "1a", 0, 0, 0], ["La", "1a", 0.4826, 0, 0.4982], ["La", "1b", 0.4999, 0.5, 0.5862], ["Fe", "2c", 0.4915, 0.2524, 0.0411], ["Fe", "2c", 0.9923, 0.2515, 0.5432], ["Cm", "1b", 0.9822, 0.5, 0.0954], ["O", "1a", 0.5722, 0, 0.0622], ["O", "1a", 0.9098, 0, 0.5641], ["O", "1b", 0.0734, 0.5, 0.5104], ["O", "1b", 0.3956, 0.5, 0.0197], ["O", "2c", 0.1955, 0.2089, 0.2449], ["O", "2c", 0.2899, 0.2071, 0.7435], ["O", "2c", 0.6992, 0.2957, 0.3348], ["O", "2c", 0.792, 0.2993, 0.8425]]}}, "notes_on_the_results": {"notes": ["Through its 10 O, La1 shares faces with 2 La and 4 Fe, edges with 2 La, 4 Fe and 2 Cm, and corners with 8 La. Through its 10 O, La2 shares faces with 2 La and 4 Fe, edges with 4 La and 4 Fe, and corners with 4 La and 4 Cm. Through its 10 O, La3 shares faces with 4 Fe and 1 Cm, edges with 2 La, 4 Fe and 2 Cm, and corners with 8 La and 1 Cm. Through its 6 O, Fe1 shares faces with 3 La, edges with 3 La and 2 Cm, and corners with 6 Fe (Fe–O–Fe 150 to 156°). Through its 6 O, Fe2 shares faces with 3 La and 1 Cm, edges with 3 La, and corners with 6 Fe (Fe–O–Fe 152 to 156°) and 1 Cm. Through its 8 O, Cm shares faces with 1 La and 2 Fe, edges with 4 La and 4 Fe, and corners with 5 La and 2 Fe.", "The formation energy is relative to double hcp La, Fe's fitted energy, antiferromagnetic distorted double hcp Cm and O₂'s fitted energy.", "The relaxed crystal is itself among the listed phases, one built by analogy with a form of La₃SmFe₄O₁₂.", "The magnetic order is undecided, since most of the net moment is that of Cm spins, alone or in chains or layers, on which the other spins' couplings largely cancel, and no order was obtained that differs only in that these alternate.", "Occupations of the d shells' natural orbitals, out of 1 for each spin, with U = 2.5 eV on Fe: Fe1, majority 1.00 × 3, 0.99 × 2 and minority 0.28 × 2, 0.10, 0.09 × 2; Fe2, majority 1.00 × 3, 0.99 × 2 and minority 0.28, 0.27, 0.10 × 2, 0.09.", "The band gap runs from the top of the valence bands at the zone-boundary point k = (0.5, 0.5, 0) in the majority spin to the bottom of the conduction bands at Γ in the other. The least direct gap within one spin lies at the zone-boundary point k = (0.5, 0.5, 0). Here k is in the reciprocal axes of the conventional cell."]}, "run_times": {"relaxation_and_ground_state": ["r²SCAN+U single point, 11 runs (20 atoms, spin-polarised): from 1.9 min to 6.2 min (both of those: 36 k-points) on 4 vCPUs (Intel Xeon), summing to 35 min.", "r²SCAN+U single point, 38 runs (spin-polarised): from 17 s (40 atoms, 16 k-points, light settings) to 3.5 min (20 atoms, 150 k-points) on 16 vCPUs, summing to 29 min.", "r²SCAN+U relaxation, 3 runs (20 atoms, spin-polarised): from 2.1 min (36 k-points, 8 steps) to 31 min (150 k-points, 14 steps) on 16 vCPUs, summing to 35 min.", "r²SCAN+U search for the lowest filling of the orbitals (20 atoms, 12 k-points, spin-polarised, light settings): 3.4 min on 4 vCPUs (Intel Xeon).", "r²SCAN+U single point with band energies, 3 runs (20 atoms, spin-polarised): from 29 s (24 k-points, bands at 14 k-points) to 4.0 min (150 k-points, bands at 144 k-points) on 16 vCPUs, summing to 7.2 min.", "r²SCAN+U+SOC single point with band energies, 2 runs (20 atoms, 24 k-points): 3.0 min (bands at 14 k-points) and 40 min (with a search for the band edges over many further k-points) on 16 vCPUs (Intel Xeon).", "Together these used 33 vCPU-hours."]}}